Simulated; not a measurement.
{"material": "amorphous Al₆₉B₂₁Li₅Si₅ oxide", "family": "silicate glasses and oxynitrides", "design": {"base": "Al", "second": "Si", "second_percent": 5, "third": "B", "third_percent": 21, "fourth": "Li", "fourth_percent": 5, "nitrogen": 0}, "nominal_atomic_percent": {"Al": 27.88, "B": 8.48, "Li": 2.02, "O": 59.6, "Si": 2.02}, "method": "One cell of this glass, which learned potentials quenched from the melt and DFT then relaxed. One cell's values scatter about the glass's. Springs kept the hot anions from pairing. So fast a quench leaves more disorder than a real glass has, and the composition may really crystallise or unmix. VASP then calculated the cells in r²SCAN+rVV10 at one k-point, without spin. A cell counts as relaxed if no force is over 0.15 eV/Å. A learned potential proposes how the ions follow a strain or a field, and directions in which it slides are pinned. That can leave one cell's modulus a fifth too high. The moduli are Voigt's averages, an upper bound. Neighbours are counted within 1.32 times the cation's usual distance to its three nearest anions, and their means are over the cations. The mean bond length averages each kind of bond's median. The formation energy is from the elements' crystals and molecules, whose runs had their own cutoff and k-meshes, with no correction. The electrons' responses are plain r²SCAN's. The spectrum is of independent electrons on a finer mesh, with the empty bands raised by HSE06's shift. Tauc's line is fitted where α is 30,000 to 200,000 per cm, and no gap is given where it ends well below the cells' lowest transitions. The index is at 633 nm, from ε∞ in a finite field, with that spectrum's dispersion.", "check_against_measurements": {"summary": "Against measurements on dense films and bulk glasses of oxides and oxynitrides, this method's mean error, and its root-mean-square error in a change, were: density 1% low and 5% (45 cases); Young's modulus 18% low and 21% (29 cases); index 1% high and 3% (34 cases); dielectric constant κ 3% low and 37% (76 cases); Tauc gap 13% low and 23% (31 cases, and 1 with no value). Over amorphous materials of all sorts, they were 1% high and 2% for 50 bond lengths, and 1% high and 13% for 53 coordination numbers. No formation energy or thermal conductivity was compared.", "properties": {"density": {"bar": "met", "least_change_taken_as_resolved": "12%"}, "Young's modulus": {"bar": "missed, with an error in a change of 21% (23% among films), against a bar of 11% and 64% for predicting no change", "least_change_taken_as_resolved": "26%"}, "refractive index": {"bar": "missed, with an error in a change of 4.1% among films, against a bar of 3.5% and 19% for predicting no change", "least_change_taken_as_resolved": "7%"}, "dielectric constant κ": {"bar": "missed, with an error in a change of 37% (45% among films), against a bar of 15% and 90% for predicting no change", "least_change_taken_as_resolved": "57%"}, "Tauc gap": {"bar": "missed, with an error in a change of 23%, against a bar of 9% and 39% for predicting no change", "least_change_taken_as_resolved": "26%"}, "mean bond length": {"bar": "missed, with an error in a change of 2.7% among films, against a bar of 2% and 22% for predicting no change", "least_change_taken_as_resolved": "4%"}, "mean coordination number": {"bar": "missed, with an error in a change of 13% (15% among films), against a bar of 10% and 69% for predicting no change", "least_change_taken_as_resolved": "17%"}}}, "atoms_in_the_cell": {"Al": 28, "B": 8, "Li": 2, "O": 59, "Si": 2}, "density_g_per_cm3": 2.852, "mean_coordination": 4.175, "mean_bond_length_angstrom": 1.734, "formation_energy_ev_per_atom": -3.029, "static_dielectric_constant": 7.675, "refractive_index": 1.627, "tauc_gap_ev": 5.848, "electronic_dielectric_constant": 2.612, "hse06_gap_between_levels_at_gamma_ev": 5.277, "failures": ["It gave no elastic constants. They came out unstable, which this method's noise can cause."], "structure_from_the_learned_potential": {"cubic_cell_side_angstrom": 10.265, "positions_angstrom": {"Al": [[9.489, 7.555, 6.115], [2.876, 1.461, 6.996], [6.533, 9.64, 5.328], [0.01, 1.796, 0.717], [3.93, 4.782, 7.744], [6.594, 4.642, 8.181], [9.282, 4.701, 6.437], [2.896, 4.905, 0.305], [8.808, 1.38, 8.825], [7.732, 5.767, 1.287], [6.381, 4.562, 3.502], [6.42, 8.254, 0.106], [6.454, 6.644, 6.155], [4.158, 2.589, 9.469], [6.366, 7.492, 3.263], [4.099, 7.596, 8.923], [8.358, 10.072, 3.425], [7.79, 2.32, 5.075], [0.781, 2.609, 5.228], [1.736, 9.271, 0.392], [5.989, 1.727, 7.539], [3.75, 7.884, 5.319], [1.197, 0.793, 2.881], [7.167, 8.963, 7.957], [5.199, 2.345, 4.561], [9.728, 5.749, 3.475], [3.161, 4.719, 4.722], [1.08, 3.414, 8.33]], "B": [[10.236, 8.471, 3.622], [7.553, 0.443, 0.872], [0.199, 5.224, 0.864], [1.265, 3.604, 2.579], [5.705, 4.701, 0.574], [2.669, 9.111, 7.832], [3.11, 2.103, 1.701], [3.949, 0.309, 4.754]], "Li": [[1.326, 9.844, 5.545], [0.914, 6.189, 8.611]], "O": [[1.602, 3.773, 4.041], [6.254, 2.501, 5.993], [8.642, 1.173, 0.34], [2.888, 1.355, 2.806], [2.071, 10.167, 7.268], [7.517, 2.348, 8.269], [6.844, 2.874, 3.701], [4.677, 7.744, 0.449], [5.737, 8.187, 8.644], [1.173, 0.556, 1.0], [0.036, 2.329, 9.291], [3.635, 1.538, 5.38], [1.146, 5.026, 10.197], [7.4, 8.705, 3.976], [8.018, 0.607, 4.941], [7.091, 7.412, 1.574], [3.166, 4.146, 6.361], [2.524, 8.606, 1.756], [3.301, 8.081, 7.182], [8.198, 5.143, 2.916], [6.434, 6.083, 4.441], [6.771, 10.013, 0.014], [0.52, 4.86, 2.231], [5.289, 0.415, 4.367], [10.121, 7.342, 2.947], [3.345, 5.967, 9.004], [2.722, 3.516, 8.971], [0.256, 8.565, 10.129], [8.037, 7.943, 9.3], [7.781, 7.917, 6.544], [5.477, 8.133, 5.634], [4.263, 1.352, 8.119], [1.352, 2.372, 6.896], [4.624, 3.944, 4.001], [7.428, 0.485, 2.185], [0.31, 2.472, 2.34], [7.708, 5.181, 6.957], [3.017, 6.426, 4.816], [5.255, 3.498, 8.274], [10.044, 9.704, 2.936], [0.221, 4.722, 7.638], [6.46, 0.034, 7.035], [5.388, 5.796, 7.326], [10.212, 7.655, 7.716], [0.062, 8.579, 4.993], [9.271, 5.675, 0.516], [6.055, 5.045, 1.829], [3.136, 6.027, 1.627], [9.645, 5.971, 5.26], [2.797, 8.948, 9.216], [2.411, 3.393, 1.658], [0.863, 1.052, 4.575], [9.312, 3.187, 5.478], [3.165, 9.495, 4.811], [3.852, 1.697, 0.66], [6.722, 5.078, 9.948], [4.558, 4.1, 0.284], [8.957, 9.959, 8.253], [4.673, 7.786, 3.055]], "Si": [[9.517, 8.508, 8.928], [3.704, 7.509, 1.792]]}}, "structure_relaxed_by_dft": {"cubic_cell_side_angstrom": 10.262, "positions_angstrom": {"Al": [[9.485, 7.555, 6.115], [2.882, 1.466, 6.986], [6.525, 9.643, 5.32], [0.008, 1.792, 0.714], [3.935, 4.78, 7.749], [6.599, 4.639, 8.178], [9.281, 4.705, 6.437], [2.893, 4.887, 0.318], [8.808, 1.385, 8.816], [7.727, 5.779, 1.283], [6.379, 4.566, 3.5], [6.406, 8.26, 0.105], [6.451, 6.641, 6.157], [4.161, 2.583, 9.465], [6.37, 7.493, 3.269], [4.095, 7.587, 8.92], [8.366, 10.075, 3.437], [7.785, 2.326, 5.082], [0.78, 2.612, 5.234], [1.729, 9.259, 0.402], [5.988, 1.729, 7.537], [3.747, 7.881, 5.322], [1.192, 0.791, 2.884], [7.157, 8.961, 7.951], [5.193, 2.349, 4.55], [9.727, 5.746, 3.472], [3.158, 4.718, 4.719], [1.082, 3.413, 8.331]], "B": [[10.244, 8.462, 3.612], [7.549, 0.45, 0.877], [0.197, 5.226, 0.858], [1.266, 3.605, 2.579], [5.699, 4.705, 0.574], [2.657, 9.103, 7.834], [3.126, 2.096, 1.705], [3.941, 0.305, 4.737]], "Li": [[1.312, 9.844, 5.56], [0.953, 6.198, 8.58]], "O": [[1.602, 3.772, 4.046], [6.241, 2.503, 5.99], [8.635, 1.186, 0.334], [2.89, 1.348, 2.811], [2.071, 10.176, 7.283], [7.516, 2.356, 8.259], [6.848, 2.881, 3.702], [4.673, 7.728, 0.448], [5.723, 8.199, 8.641], [1.18, 0.555, 0.993], [0.04, 2.326, 9.286], [3.631, 1.538, 5.37], [1.149, 5.029, 10.191], [7.408, 8.703, 3.98], [8.013, 0.613, 4.949], [7.082, 7.422, 1.574], [3.19, 4.14, 6.357], [2.519, 8.594, 1.764], [3.295, 8.075, 7.178], [8.193, 5.149, 2.913], [6.43, 6.082, 4.444], [6.758, 10.021, 0.021], [0.518, 4.854, 2.228], [5.287, 0.417, 4.355], [10.133, 7.332, 2.935], [3.34, 5.959, 9.006], [2.722, 3.507, 8.979], [0.245, 8.558, 10.142], [8.02, 7.942, 9.301], [7.776, 7.91, 6.549], [5.475, 8.135, 5.628], [4.264, 1.351, 8.111], [1.359, 2.378, 6.894], [4.619, 3.946, 3.991], [7.44, 0.492, 2.193], [0.314, 2.464, 2.337], [7.703, 5.178, 6.945], [3.014, 6.426, 4.812], [5.259, 3.497, 8.278], [10.049, 9.703, 2.928], [0.229, 4.723, 7.63], [6.458, 0.037, 7.027], [5.39, 5.801, 7.337], [10.209, 7.66, 7.714], [0.064, 8.573, 4.987], [9.262, 5.673, 0.509], [6.053, 5.051, 1.829], [3.141, 6.014, 1.636], [9.64, 5.972, 5.256], [2.777, 8.92, 9.221], [2.418, 3.39, 1.656], [0.858, 1.057, 4.575], [9.309, 3.186, 5.482], [3.157, 9.484, 4.805], [3.873, 1.691, 0.663], [6.723, 5.079, 9.944], [4.555, 4.093, 0.287], [8.947, 9.956, 8.259], [4.68, 7.785, 3.057]], "Si": [[9.507, 8.5, 8.936], [3.707, 7.501, 1.799]]}}, "run_times": ["melt and quench on the learned potential PET-MAD-S 1.6 (with VASP's single points, to correct its pressure), 6 runs (99 atoms): 5,505 to 9,036 s each on 4 vCPUs (AMD EPYC).", "r²SCAN+rVV10 relaxation in VASP, 6 runs (99 atoms): 163 to 348 s each on 16 vCPUs (AMD EPYC, Intel Xeon).", "r²SCAN response to a field in VASP, 4 runs (99 atoms): 351 to 936 s each on 16 vCPUs (AMD EPYC, Intel Xeon).", "r²SCAN+rVV10 force constants in VASP, 4 runs (99 atoms): 290 to 483 s each on 16 vCPUs (AMD EPYC, Intel Xeon).", "r²SCAN+rVV10 elastic constants in VASP, with no result: 639 s on 16 vCPUs (Intel Xeon).", "HSE06 levels in VASP, 4 runs (99 atoms): 104 to 148 s each on 16 vCPUs (AMD EPYC).", "r²SCAN optical spectrum in VASP, 4 runs (99 atoms): 251 to 395 s each on 16 vCPUs (AMD EPYC, Intel Xeon).", "r²SCAN+rVV10 elastic constants in VASP, 5 runs (99 atoms): 552 to 1,103 s each on 16 vCPUs (AMD EPYC)."]}